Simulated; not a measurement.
{"material": "amorphous SiO₂/largely crystalline HfO₂ with an oxide layer of 75% V and 25% Lu", "family": "dipole layers between amorphous silica and largely crystalline hafnia", "design": {"dopant": "Lu", "codopant": "V", "share": 75}, "added_cations_1e14_per_cm2": {"Lu": 1.81, "V": 5.44}, "method": "Learned potentials made this structure. NEP89 quenched the two films, and PET-MAD relaxed them, and then, with every mass set to 25 u, melted the middle of the stack at 5000 K, held it at 3200 K for 4.5 ps, cooled it to 1400 K in 9 ps and then to 100 K, and relaxed it. r²SCAN at 500 eV (PAW, Γ point, dipole correction) then relaxed it for up to 12 steps, towards 0.12 eV/Å. Atoms tagged 0 stayed where the potentials put them, and those tagged 2 moved as one body. The undoped stacks' and crystalline oxides' values were calculated beforehand in the DFT code, with the same PAW files. A threshold shift is the vacuum step of a blank, which is the same stack with a layer of HfO₂, less this stack's.", "check_against_measurements": "This method missed its check: for six elements, differences between mean shifts were 0.32 V off, where 0.25 was allowed and predicting no change gives 0.44. That supports a large change's direction, and not its size. The other quantities are unchecked. No measured shift was compared for Lu. No measured shift was compared for V.", "limits": "There is no silicon channel, gate metal or fixed charge, and the layer was put at the interface by hand. The potentials have no explicit long-range electrostatics. PET-MAD's energies favour large dipoles more than r²SCAN's do, so it probably exaggerates differences between layers. The slab's free faces can set its gap. The melt's height is fixed by an assumed volume for each oxide, which the added thickness mostly repeats.", "note": "This is one small glass. Its step scatters from glass to glass by 0.6 to 1.2 V, depending on the layer, so only the mean of many is a prediction. A state's shares are as the DFT code divides it among the atoms, and another division would give other shares.", "zero_of_the_shifts": "The blank only adds HfO₂ to HfO₂, which should shift nothing, yet its vacuum step lies 0.26 ± 0.05 V from that of the stack with no layer, for an unknown cause. So the zero of these shifts is unsure by about that much, and those from the blank were mostly more negative than the measured ones. This layer's mean shift is negative from the blank and positive from the stack with no layer, so the calculation doesn't show which way it moves a threshold.", "threshold_shift_of_all_cells_V": {"mean": -0.112, "standard_error": 0.066, "cells": 127, "mean_from_the_stack_with_no_layer": 0.15}, "r2SCAN": {"vacuum_step_hafnia_less_silica_eV": -1.318, "slab_gap_eV": 1.42, "highest_filled_state_shares": {"O": 0.95, "Si": 0.03, "Hf": 0.01, "V": 0.0, "Lu": 0.0}, "lowest_empty_state_shares": {"O": 0.23, "Si": 0.0, "Hf": 0.01, "V": 0.75, "Lu": 0.0}, "threshold_shift_V": -0.523, "largest_force_left_eV_per_angstrom": 0.083, "dopants": {"Lu": {"effective_coordination_number": 5.59, "oxygen_bond_angstrom": 2.26, "share_of_its_oxygens_on_Si": 0.38, "share_of_its_oxygens_on_Hf": 0.46}, "V": {"effective_coordination_number": 3.88, "oxygen_bond_angstrom": 1.721, "share_of_its_oxygens_on_Si": 0.1, "share_of_its_oxygens_on_Hf": 0.57}}, "Si_O_Si_bridges": 43, "oxygens_on_one_Si": 10, "O_O_bonds": 0}, "structure_from_the_learned_potentials": {"cell_angstrom": [10.5, 10.5, 30.0], "elements": "O Si O Si O O Si Si O Si O Si O O O O Si O O O O Si Si O O O Si O O O O O Si O O O O Si O O O O Si O O Si Si Si O O O Si O O Si O O O O O O Si Si O O O O O Si Si Si Si O Hf O O Hf O O O Hf Hf O O O Hf O Hf O Hf O O Hf O O O O Hf O O O O O Hf Hf O O Hf Hf O O Hf Hf O Hf O O Hf O O O O O O O O Hf O Hf O Hf O O O O O O Hf O O O Hf Hf Hf O O O O O O O O O O O V O Lu O V O O O O O V V Lu V V", "tags": "00111000011111000101011110011001010101110110101111110011011000000000001111222222211212111121222212111111212122222222212111122221112212121111211111111111111111111111111111", "positions_angstrom": [[10.264, 2.8, 5.521], [2.263, 7.018, 7.065], [0.366, 6.479, 17.122], [4.958, 0.596, 13.803], [3.624, 9.28, 9.652], [3.798, 2.827, 8.31], [10.419, 5.594, 7.561], [8.931, 3.667, 6.03], [3.517, 6.931, 6.062], [5.897, 3.117, 11.958], [6.502, 5.806, 10.097], [3.65, 2.655, 9.945], [8.286, 5.678, 12.617], [4.183, 1.112, 10.153], [2.628, 7.058, 8.646], [5.298, 7.05, 7.886], [6.586, 6.3, 8.478], [10.42, 2.29, 15.105], [7.691, 7.498, 8.543], [6.326, 7.283, 12.365], [1.378, 5.684, 6.882], [9.526, 3.17, 16.05], [5.249, 8.477, 11.976], [9.012, 2.077, 9.708], [0.565, 10.482, 11.22], [4.754, 1.205, 6.369], [3.985, 2.627, 6.706], [5.863, 9.456, 10.811], [10.137, 2.896, 11.748], [5.816, 10.239, 8.34], [1.142, 0.468, 6.151], [7.575, 10.146, 17.024], [9.658, 3.0, 8.591], [4.804, 3.429, 10.788], [2.437, 2.69, 6.158], [1.792, 3.163, 13.086], [10.167, 6.987, 8.337], [6.809, 5.845, 11.721], [0.537, 5.241, 11.861], [5.131, 9.515, 13.22], [7.506, 3.908, 5.244], [1.442, 8.164, 10.534], [4.915, 10.221, 9.745], [3.308, 9.922, 7.461], [8.591, 0.718, 12.061], [5.055, 7.336, 6.299], [0.581, 9.464, 10.013], [9.076, 7.543, 9.343], [3.972, 7.562, 11.343], [7.429, 2.998, 11.432], [9.498, 8.987, 9.894], [9.764, 6.278, 11.978], [1.452, 8.335, 6.557], [1.031, 9.946, 8.558], [2.959, 7.896, 10.051], [2.17, 3.211, 10.515], [5.306, 8.948, 6.075], [9.064, 6.471, 10.526], [6.018, 4.68, 12.597], [5.923, 6.235, 5.433], [10.247, 4.506, 8.743], [1.723, 9.815, 7.136], [6.281, 4.722, 6.005], [6.855, 5.044, 7.494], [4.933, 3.802, 6.077], [8.547, 2.899, 7.413], [9.44, 5.187, 6.34], [0.447, 2.175, 8.006], [0.943, 2.064, 6.436], [4.836, 10.209, 7.034], [1.073, 3.648, 11.751], [8.789, 2.108, 11.309], [0.194, 3.832, 17.109], [9.835, 9.769, 12.676], [0.634, 6.332, 24.693], [0.629, 8.774, 24.755], [9.384, 2.386, 24.332], [2.38, 6.381, 22.734], [4.13, 6.331, 24.691], [2.381, 1.134, 22.75], [2.38, 7.627, 24.323], [5.333, 6.993, 17.23], [5.256, 5.636, 18.77], [9.38, 9.106, 22.941], [0.582, 10.468, 13.917], [5.883, 2.386, 24.332], [3.896, 10.238, 20.981], [6.224, 1.68, 20.592], [4.055, 4.987, 20.996], [2.351, 6.254, 20.632], [5.878, 6.385, 22.734], [2.339, 5.171, 18.752], [0.633, 4.969, 23.216], [2.381, 3.852, 22.935], [7.632, 8.774, 24.756], [0.632, 3.531, 24.751], [7.626, 0.067, 21.091], [9.381, 7.63, 24.325], [2.467, 1.554, 16.208], [0.616, 5.241, 21.108], [4.164, 7.476, 20.75], [1.898, 7.903, 19.733], [4.255, 2.376, 20.754], [7.383, 9.304, 19.426], [4.131, 10.221, 23.232], [9.138, 10.428, 19.015], [9.384, 6.382, 22.738], [9.329, 4.315, 20.545], [7.632, 10.222, 23.235], [5.883, 3.857, 22.937], [7.633, 1.089, 24.709], [2.382, 2.384, 24.333], [0.631, 10.221, 23.233], [9.385, 3.852, 22.933], [7.635, 4.968, 23.214], [0.635, 1.087, 24.709], [4.129, 8.772, 24.753], [9.559, 1.102, 20.678], [4.133, 1.086, 24.708], [9.249, 5.308, 18.825], [8.678, 7.932, 18.379], [7.506, 5.115, 21.101], [8.48, 2.095, 16.856], [5.882, 9.11, 22.945], [7.635, 3.531, 24.747], [5.882, 1.138, 22.75], [5.881, 7.628, 24.323], [4.141, 3.446, 14.398], [1.651, 1.564, 14.239], [0.786, 0.125, 21.103], [4.131, 4.968, 23.216], [2.38, 9.107, 22.942], [6.074, 0.409, 19.027], [9.382, 1.133, 22.752], [2.434, 4.996, 15.989], [7.63, 6.334, 24.687], [8.612, 4.321, 15.435], [2.58, 1.159, 20.675], [0.114, 2.719, 20.402], [3.368, 0.763, 13.765], [4.131, 3.529, 24.749], [4.286, 3.851, 19.233], [3.605, 8.767, 19.306], [5.979, 6.529, 20.6], [10.02, 7.71, 12.647], [6.029, 2.952, 19.008], [8.887, 7.338, 15.683], [3.622, 7.846, 17.489], [2.547, 2.572, 18.899], [9.893, 9.776, 16.325], [5.285, 5.595, 15.587], [7.325, 7.917, 20.792], [4.55, 3.282, 17.049], [0.303, 1.312, 17.868], [5.603, 0.818, 15.275], [8.934, 6.51, 17.608], [8.081, 2.574, 20.609], [7.404, 5.859, 14.811], [6.446, 8.045, 15.722], [1.322, 5.138, 17.309], [2.596, 0.056, 18.728], [5.774, 8.22, 18.792], [5.598, 1.776, 12.803], [8.183, 9.451, 14.165], [7.373, 6.03, 17.14], [9.283, 0.41, 17.3], [7.984, 8.854, 15.669], [6.238, 1.583, 17.11], [4.093, 4.292, 15.723], [1.982, 1.386, 17.776]]}, "structure_after_r2SCAN": {"cell_angstrom": [10.5, 10.5, 30.0], "elements": "O Si O Si O O Si Si O Si O Si O O O O Si O O O O Si Si O O O Si O O O O O Si O O O O Si O O O O Si O O Si Si Si O O O Si O O Si O O O O O O Si Si O O O O O Si Si Si Si O Hf O O Hf O O O Hf Hf O O O Hf O Hf O Hf O O Hf O O O O Hf O O O O O Hf Hf O O Hf Hf O O Hf Hf O Hf O O Hf O O O O O O O O Hf O Hf O Hf O O O O O O Hf O O O Hf Hf Hf O O O O O O O O O O O V O Lu O V O O O O O V V Lu V V", "tags": "00111000011111000101011110011001010101110110101111110011011000000000001111222222211212111121222212111111212122222222212111122221112212121111211111111111111111111111111111", "positions_angstrom": [[10.264, 2.8, 5.521], [2.263, 7.018, 7.065], [0.211, 6.41, 16.988], [4.849, 0.56, 13.713], [3.617, 9.284, 9.662], [3.798, 2.827, 8.31], [10.419, 5.594, 7.561], [8.931, 3.667, 6.03], [3.517, 6.931, 6.062], [5.874, 3.091, 11.945], [6.486, 5.778, 10.078], [3.64, 2.642, 9.937], [8.264, 5.635, 12.566], [4.198, 1.107, 10.151], [2.628, 7.058, 8.646], [5.298, 7.05, 7.886], [6.586, 6.3, 8.478], [10.292, 2.22, 14.943], [7.691, 7.498, 8.543], [6.31, 7.245, 12.341], [1.378, 5.684, 6.882], [9.363, 3.062, 15.89], [5.23, 8.438, 11.944], [9.0, 2.074, 9.699], [0.562, 10.484, 11.226], [4.754, 1.205, 6.369], [3.985, 2.627, 6.706], [5.867, 9.411, 10.788], [10.119, 2.875, 11.737], [5.816, 10.239, 8.34], [1.142, 0.468, 6.151], [7.41, 10.104, 16.838], [9.658, 3.0, 8.591], [4.779, 3.432, 10.79], [2.437, 2.69, 6.158], [1.751, 3.148, 13.065], [10.167, 6.987, 8.337], [6.798, 5.813, 11.688], [0.516, 5.217, 11.813], [5.069, 9.474, 13.176], [7.506, 3.908, 5.244], [1.444, 8.168, 10.531], [4.92, 10.213, 9.742], [3.308, 9.922, 7.461], [8.574, 0.71, 12.053], [5.055, 7.336, 6.299], [0.59, 9.47, 10.015], [9.076, 7.545, 9.338], [3.969, 7.517, 11.307], [7.405, 2.982, 11.422], [9.503, 8.979, 9.922], [9.742, 6.238, 11.95], [1.452, 8.335, 6.557], [1.031, 9.946, 8.558], [2.956, 7.893, 10.04], [2.155, 3.182, 10.496], [5.306, 8.948, 6.075], [9.042, 6.458, 10.502], [6.006, 4.659, 12.6], [5.923, 6.235, 5.433], [10.247, 4.506, 8.743], [1.723, 9.815, 7.136], [6.281, 4.722, 6.005], [6.855, 5.044, 7.494], [4.933, 3.802, 6.077], [8.547, 2.899, 7.413], [9.44, 5.187, 6.34], [0.447, 2.175, 8.006], [0.943, 2.064, 6.436], [4.836, 10.209, 7.034], [1.057, 3.63, 11.722], [8.77, 2.096, 11.297], [-0.025, 3.762, 16.972], [9.778, 9.704, 12.616], [0.428, 6.25, 24.554], [0.422, 8.692, 24.615], [9.177, 2.304, 24.192], [2.173, 6.299, 22.595], [3.923, 6.249, 24.552], [2.174, 1.052, 22.611], [2.173, 7.545, 24.184], [5.167, 6.93, 17.112], [5.083, 5.549, 18.634], [9.174, 9.024, 22.802], [0.48, 10.345, 13.913], [5.676, 2.304, 24.193], [3.691, 10.146, 20.845], [6.017, 1.595, 20.471], [3.841, 4.891, 20.857], [2.143, 6.158, 20.495], [5.671, 6.303, 22.594], [2.144, 5.069, 18.613], [0.426, 4.887, 23.077], [2.174, 3.77, 22.795], [7.425, 8.692, 24.617], [0.425, 3.449, 24.611], [7.423, -0.018, 20.956], [9.174, 7.548, 24.185], [2.36, 1.456, 16.058], [0.416, 5.134, 20.977], [3.951, 7.367, 20.596], [1.679, 7.808, 19.592], [4.044, 2.288, 20.603], [7.192, 9.207, 19.309], [3.924, 10.139, 23.093], [8.94, 10.36, 18.872], [9.177, 6.3, 22.598], [9.129, 4.248, 20.409], [7.426, 10.14, 23.095], [5.676, 3.775, 22.798], [7.426, 1.007, 24.57], [2.175, 2.302, 24.193], [0.424, 10.139, 23.094], [9.178, 3.77, 22.793], [7.428, 4.886, 23.074], [0.428, 1.005, 24.57], [3.922, 8.69, 24.613], [9.34, 1.041, 20.545], [3.926, 1.004, 24.568], [9.108, 5.282, 18.71], [8.444, 7.874, 18.169], [7.292, 5.048, 20.951], [8.341, 1.987, 16.709], [5.676, 9.028, 22.805], [7.428, 3.449, 24.608], [5.675, 1.056, 22.611], [5.674, 7.546, 24.184], [4.071, 3.38, 14.271], [1.542, 1.479, 14.12], [0.574, 0.081, 20.96], [3.924, 4.886, 23.076], [2.173, 9.025, 22.802], [5.896, 0.325, 18.89], [9.175, 1.051, 22.612], [2.23, 4.882, 15.836], [7.423, 6.252, 24.548], [8.406, 4.17, 15.262], [2.385, 1.061, 20.536], [-0.14, 2.647, 20.144], [3.264, 0.722, 13.574], [3.924, 3.447, 24.609], [4.086, 3.779, 19.097], [3.388, 8.655, 19.167], [5.795, 6.45, 20.466], [10.006, 7.659, 12.622], [5.839, 2.879, 18.884], [8.76, 7.185, 15.525], [3.444, 7.733, 17.363], [2.342, 2.468, 18.733], [9.71, 9.597, 16.214], [5.081, 5.556, 15.472], [7.147, 7.834, 20.672], [4.351, 3.242, 16.924], [0.14, 1.174, 17.633], [5.419, 0.778, 15.207], [8.767, 6.423, 17.45], [7.85, 2.503, 20.539], [7.215, 5.74, 14.69], [6.331, 7.966, 15.645], [1.131, 5.047, 17.164], [2.413, -0.052, 18.576], [5.594, 8.142, 18.673], [5.568, 1.736, 12.761], [8.065, 9.316, 14.041], [7.225, 5.883, 16.996], [9.092, 0.271, 17.151], [7.894, 8.726, 15.547], [6.078, 1.542, 17.025], [3.916, 4.236, 15.581], [1.819, 1.271, 17.613]]}, "run_times": ["melt and quench of 2 cells with the learned potential PET-MAD, 64 runs (170 atoms): 2,165 to 5,495 s each on 4 vCPUs (AMD EPYC, Intel Xeon).", "r²SCAN relaxation, 128 runs (170 atoms): 115 to 897 s each on 16 vCPUs (AMD EPYC, Intel Xeon).", "HSE06 single point, 4 runs (170 atoms): 672 to 1,406 s each on 16 vCPUs (AMD EPYC, Intel Xeon)."]}